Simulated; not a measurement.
{"formula": "WFeP", "space_group": "Pnma", "property": "relaxed structure and formation energy", "method": {"name": "r²SCAN", "program": "our DFT code", "known_error": "On compounds other than oxides and halides in our tests, it missed measured formation enthalpies by 0.06 eV per atom and volumes by 1.6% on average. Its competing phases and elements may have used any of our builds. Put on one zero, their energies agreed within 0.13 meV per atom in nine of ten, but about one magnetic run in fifty ended in another state."}, "notes": ["A learned potential took the relaxation's first steps, and DFT finished it. No distortion of lower symmetry was looked for, except any that an order of spins or orbitals brings, so the crystal may be unstable against one.", "The values with spin–orbit coupling rest on a further run, with no atom moved and the spins started along c. All the others leave it out. In our tests on six compounds, our DFT code and VASP differed by 0.01 eV per atom on average in the coupling's effect on the formation energy.", "The hull is built from a list of measured and predicted phases of these elements, in the same method. Most of those were relaxed by a learned potential and then loosely by DFT, which in a few left the potential's cell as it was.", "In our tests the cohesive energies of 22 transition metals missed by 0.4 eV per atom on average, and a compound carries its elements' errors in proportion.", "The states at the Fermi level are averaged over about 0.1 eV.", "The formation energy is relative to bcc W, ferromagnetic bcc Fe and black P (measured enthalpies usually start from red P or else from white P, which lies higher).", "r²SCAN puts the magnetic metals Cr, Fe and Co too low in energy beside many of their compounds, so one that has been made can seem unstable, most of all where that element is among its competing phases. In our tests, the formation energies of CoSb, Co₂P, Zr₂Co, HfCo₂, FeGe, FeSi and Cr₃Si lay about 0.1 to 0.2 eV per atom above measured ones, but those of Pt's alloys with Cr or Fe (CrPt₃, FePt, FePt₃ and Fe₃Pt) lay about as far below."], "caution": "Some of these results are doubtful; see the notes after them.", "values": {"formation_energy_eV_per_atom": -0.283, "energy_above_hull_meV_per_atom": 24, "cohesive_energy_eV_per_atom": 5.62, "band_gap_eV": 0.0, "states_at_fermi_level_per_eV_per_atom": 0.43, "unenhanced_sommerfeld_coefficient_mJ_per_K2_per_mol_of_atoms": 1.02, "density_g_per_cm3": 12.6, "volume_Å3_per_atom": 11.89, "magnetic_order": "antiferromagnetic", "kind_of_order_is_decided_in_this_method": false, "net_moment_μB_per_formula_unit": 0.0, "formation_energy_with_spin_orbit_eV_per_atom": -0.266, "band_gap_with_spin_orbit_eV": 0.0, "states_at_fermi_level_with_spin_orbit_per_eV_per_atom": 0.46, "dimensions_of_bonding": 3, "is_polar": false, "nearest_neighbours_Å": {"Fe–P": 2.19, "W–P": 2.43}, "neighbours": {"W": "5 P (1 at 2.43, 2 at 2.55 and 2 at 2.57 Å), 6 Fe (1 at 2.71, 2 at 2.72 and 3 at 2.76 Å) and 4 W (2 at 2.93 and 2 at 3.12 Å) [1 more P at 3.37 Å]", "Fe": "4 P (1 at 2.19, 1 at 2.23 and 2 at 2.26 Å), 2 Fe at 2.60 Å and 6 W (1 at 2.71, 2 at 2.72 and 3 at 2.76 Å) [FeP₄ tetrahedron, angles 100 to 116°]", "P": "4 Fe (1 at 2.19, 1 at 2.23 and 2 at 2.26 Å) and 5 W (1 at 2.43, 2 at 2.55 and 2 at 2.57 Å)"}, "lowest_mixture_of_other_formulas": [{"formula": "Fe3P", "space_group": "I-4", "share_of_atoms": 0.444, "formation_energy_eV_per_atom": -0.264, "structure_is_from": "the Materials Project"}, {"formula": "WP", "space_group": "P-6m2", "share_of_atoms": 0.444, "formation_energy_eV_per_atom": -0.426, "structure_is_by_analogy": true}, {"formula": "W", "share_of_atoms": 0.111}], "energy_above_that_mixture_meV_per_atom": 24}, "structure": {"cell": {"a": 5.871, "b": 3.638, "c": 6.68}, "sites": [["W", "4c", 0.0274, 0.25, 0.1703], ["Fe", "4c", 0.1403, 0.25, 0.5643], ["P", "4c", 0.2724, 0.25, 0.8777]], "relaxed_in": "r²SCAN", "before_relaxation": {"source": "a calculated one, made by putting other elements into a structure from the Materials Project or the Crystallography Open Database and relaxing it with the learned potential PET-OMat", "space_group": "Pnma", "cell": {"a": 5.908, "b": 3.692, "c": 6.695}, "sites": [["W", "4c", 0.0293, 0.25, 0.1684], ["Fe", "4c", 0.141, 0.25, 0.566], ["P", "4c", 0.2737, 0.25, 0.8785]]}}, "notes_on_the_results": {"notes": ["Through its 5 P, W shares edges with 6 W and 6 Fe, and corners with 8 W (W–P–W 135 to 139°) and 8 Fe. Through its 4 P, Fe shares edges with 6 W and 2 Fe, and corners with 8 W and 8 Fe (Fe–P–Fe 107 to 127°).", "Another structure of this formula, one built by analogy in space group P-62m, lies 26 meV per atom above the crystal.", "The relaxed crystal is itself among the listed phases, one built by analogy with a form of MoFeP.", "The magnetic order is undecided, since the lowest states are too close to rank with confidence. DFT often gives a metal weak moments that the real one lacks, so this one's may not be real."]}, "run_times": {"relaxation_and_ground_state": ["Our DFT code, r²SCAN single point, 3 runs (12 atoms): from 12 s (60 k-points, spin-polarised) to 73 s (600 k-points, spin-polarised) on 4 vCPUs, summing to 1.7 min.", "Our DFT code, r²SCAN relaxation, 3 runs (12 atoms, spin-polarised): from 5 s (280 k-points, 7 steps) to 6 s (280 k-points, 8 steps) on one H100 GPU, summing to 17 s.", "Our DFT code, r²SCAN single point, 15 runs (spin-polarised, light settings): from 8 s (12 atoms, 320 k-points) to 39 s (24 atoms, 160 k-points) on 16 vCPUs, summing to 4.8 min.", "Our DFT code, r²SCAN single point, 2 runs (12 atoms, light settings): 7 s (320 k-points) and 8 s (360 k-points) on 4 vCPUs (AMD EPYC).", "Our DFT code, r²SCAN relaxation, 2 runs (12 atoms, 224 k-points, spin-polarised, 9 steps): 16 to 54 s each on 16 vCPUs (AMD EPYC).", "Our DFT code, r²SCAN single point with band energies (12 atoms, 600 k-points, bands at 270 k-points, spin-polarised): 5 s on one H100 GPU.", "Our DFT code, r²SCAN single point with density of states (12 atoms, 160 k-points, 1,280-point k-mesh for the density of states, spin-polarised): 92 s on 4 vCPUs (Intel Xeon Platinum 8259CL).", "Our DFT code, r²SCAN+SOC single point with density of states (12 atoms, 160 k-points, 1,280-point k-mesh for the density of states): 27 min on 4 vCPUs (Intel Xeon Platinum 8488C).", "Together these used 3.6 vCPU-hours and 22 s of an H100."]}}